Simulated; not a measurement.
{"formula": "KBr", "space_group": "Fm-3m", "property": "sound speeds, the Debye temperature, and rough estimates of the thermal conductivity", "method": {"name": "Christoffel's equation for sound, starting from the crystal as relaxed in r²SCAN+rVV10", "program": "dft", "run_in": "r²SCAN+rVV10", "by_quantity": ["Debye temperature, longitudinal speed of sound, transverse speed of sound: r²SCAN+rVV10, from the elastic constants"], "in_general": "The elastic constants, from strained cells in the ground state's own method, give the speeds and the Debye temperature. Cahill's model gives the conductivity of a glass, and Slack's formula a rough one for the crystal, with no scattering calculated and the anharmonicity guessed from Poisson's ratio. In our test on 51 measured crystals, with r²SCAN's elastic constants, Slack's was typically off by a factor of 2.6, either way. The ground state's own program gives the stresses. Our own scripts fit the elastic constants to them, and apply the published formulas."}, "structure": {"cell": {"a": 6.54}, "sites": [["K", "4a", 0, 0, 0], ["Br", "4b", 0.5, 0.5, 0.5]], "relaxed_in": "r²SCAN+rVV10", "starting_structure": "a measured one from the Crystallography Open Database"}, "values": {"longitudinal_sound_speed_of_a_polycrystal_in_km/s": 3.26, "shear_sound_speed_of_a_polycrystal_in_km/s": 1.81, "Debye_mean_of_the_sound_speeds_in_km/s": 1.91, "highest_sound_speed_in_any_direction_in_km/s": 3.98, "lowest_sound_speed_in_any_direction_in_km/s": 1.34, "acoustic_impedance_of_a_polycrystal_in_MRayl": 9.2, "Debye_temperature_from_the_elastic_constants_in_K": 174, "least_lattice_thermal_conductivity_at_300_K_by_Cahill's_model_in_W/(m_K)": 0.35, "lattice_thermal_conductivity_at_300_K_by_Slack's_formula_in_W/(m_K)": 2.5}, "notes_on_the_results": {"notes": ["Sound, from the elastic constants by the DFT code's r²SCAN+rVV10: in a polycrystal 3.26 km/s lengthwise and 1.81 in shear, from a bulk modulus of 17.7 GPa, a shear modulus of 9.2 GPa and a density of 2.83 g/cm³. Its acoustic impedance is 9.2 MRayl.", "The three waves' speeds in km/s are 3.98, 1.34 and 1.34 along a. Over all directions they range from 1.34 to 3.98.", "Debye temperature: 174 K, from a mean speed of 1.91 km/s, which is over the single crystal's directions and weights the slowest waves most.", "Cahill's model gives 0.35 W/(m K) at 300 K for the conductivity that its lattice would have as a glass, which is roughly the least that it could have.", "Slack's formula gives 2.5 W/(m K) at 300 K, for 2 atoms in the primitive cell and a Grüneisen parameter of 1.64, which is only guessed from Poisson's ratio, 0.28. No scattering of phonons was calculated."]}, "run_times": {"this_calculation": ["r²SCAN+rVV10 relaxation in a fixed cell for the elastic constants, 2 runs (2 atoms, 7×7×7 k-mesh, 1 step): 5 to 6 s each on 4 vCPUs (Intel Xeon)."]}}